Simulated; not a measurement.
{"formula": "SrV2(P2O7)2", "space_group": "P-1", "property": "effective masses", "method": {"name": "r²SCAN+U without spin–orbit coupling or phonons, as the bare bands' conductivity masses, averaged over each edge's carriers at 300 K", "program": "The DFT code and BoltzTraP2 26.3.1"}, "notes": ["A carrier's mass is the harmonic mean over directions.", "The distance to the next band is the least at one k-point, among the states within 0.1 eV of the edge.", "A density-of-states mass is that of one band with both spins which would hold as many carriers.", "The moments are held in their order, which a real crystal may have lost at 300 K. Another order, even of nearly the same energy, can halve or double a heavy mass.", "Values are capped at 50 mₑ. A heavier mass is only rough, and the interpolation's noise can make it far too light.", "These masses can depend strongly on the U, and with the same U two codes differed by a quarter in one of our tests. Real carriers in such a crystal may hop as small polarons, which are left out.", "Coordinates of k are in the reciprocal axes of the conventional cell.", "The remaining notes are on the crystal's structure and ground state.", "In our tests on oxides, the gap in r²SCAN with a U missed measured ones by 0.5 eV on average, and was about as often too wide as too narrow.", "r²SCAN+U can choose the wrong magnetic order, or give one to a crystal that really has none."], "caution": "Some of these results are doubtful; see the notes after them.", "structure": {"cell": {"a": 4.815, "b": 7.142, "c": 7.881, "alpha": 89.69, "beta": 87.43, "gamma": 73.28}, "sites": [["Sr", "1a", 0, 0, 0], ["V", "1b", 0, 0, 0.5], ["V", "1e", 0.5, 0.5, 0], ["P", "2i", 0.0285, 0.3839, 0.2471], ["P", "2i", 0.3819, 0.2266, 0.7038], ["O", "2i", 0.085, 0.2011, 0.3506], ["O", "2i", 0.12, 0.6481, 0.9153], ["O", "2i", 0.1771, 0.0979, 0.7096], ["O", "2i", 0.1975, 0.4433, 0.6506], ["O", "2i", 0.3012, 0.4424, 0.2073], ["O", "2i", 0.3827, 0.8276, 0.4335], ["O", "2i", 0.4885, 0.2371, 0.884]], "relaxed_in": "r²SCAN+U (U = 1 eV on V)", "starting_structure": "a calculated one from the Materials Project"}, "values": {"electron_mass_mₑ": 21, "electron_masses_by_direction_mₑ": {"at 42° from the normal to the ab plane": 12, "at 20° from the normal to the bc plane": 21, "at 42° from b": "over 50"}, "electron_density_of_states_mass_mₑ": 14, "effective_density_of_conduction_states_at_300_K_per_cm3": 1.2e+21, "conduction_bottom_at": "near k = (0.16, −0.04, 0.45)", "distance_to_the_next_conduction_band_of_its_spin_eV": 0.04, "distance_to_the_conduction_bottom_of_the_other_spin_eV": 1.25, "hole_mass_mₑ": 11, "hole_masses_by_direction_mₑ": {"at 41° from the normal to the ab plane": 4.6, "at 35° from a": 27, "at 50° from the normal to the bc plane": "over 50"}, "hole_density_of_states_mass_mₑ": 8.4, "effective_density_of_valence_states_at_300_K_per_cm3": 6.1e+20, "valence_top_at": "zone-boundary point k = (0.5, 0.5, 0)", "distance_to_the_next_valence_band_of_its_spin_eV": 0.08, "distance_to_the_valence_top_of_the_other_spin_eV": 1.96}, "ground_state": {"method": "r²SCAN+U", "program": "dft", "energy_above_hull_meV_per_atom": 0, "magnetic_order": "ferromagnetic", "kind_of_order_is_decided_in_this_method": false}, "notes_on_the_results": {"notes": ["The conduction band comes within 0.02 eV of its bottom at the zone-boundary point k = (0.5, 0.5, 0) too.", "Electrons, whose edge lies at a point near k = (0.16, −0.04, 0.45): 11.7 mₑ at 42° from the normal to the ab plane, 20.6 at 20° from the normal to the bc plane and 100 at 42° from b, with a harmonic mean of 20.9. Their band comes within 0.02 eV of that edge at the zone-boundary point k = (0.5, 0.5, 0), where the gap counts as direct. Their density-of-states mass, that of one band with both spins which would hold as many carriers as all their valleys do, is 13.5 mₑ. At the edge's own wavevector, the next band of its spin lies 0.14 eV higher. Among the states within 0.1 eV of the edge, that vertical distance falls to about 0.04 eV. The other spin's edge lies about 1.25 eV higher.", "Holes, whose edge lies at the zone-boundary point k = (0.5, 0.5, 0): 4.60 mₑ at 41° from the normal to the ab plane, 26.6 at 35° from a and 110 at 50° from the normal to the bc plane, with a harmonic mean of 11.4. Their density-of-states mass, that of one band with both spins which would hold as many carriers as all their valleys do, is 8.37 mₑ. At the edge's own wavevector, the next band of its spin lies 0.27 eV lower. Among the states within 0.1 eV of the edge, that vertical distance falls to about 0.08 eV. The other spin's edge lies about 1.96 eV lower.", "The gap of these bands, 1.57 eV, is well under HSE06's, 3.24, but HSE06 can overstate the gaps of such compounds, so either may be the nearer.", "The remaining notes are on the crystal's structure and ground state.", "The magnetic order is undecided, since the lowest states are too close to rank with confidence.", "The gap depends on the order: in r²SCAN+U and on the same k-points, another state, with opposed spins and no net moment, has a gap that is 0.07 eV wider."], "on_the_method": {"known_error": "We have no test on magnets or on bands as narrow as its electrons' and holes', whose masses depend strongly on the functional and the U, and whose real carriers often hop as small polarons."}}, "run_times": {"this_property": ["r²SCAN+U single point with band energies, 6 runs (21 atoms, 192 k-points, spin-polarised): from 67 s (bands at 1 k-point) to 2.6 min (bands at 301 k-points) on 16 vCPUs, summing to 9.6 min.", "BoltzTraP2, band interpolation and Boltzmann transport (21 atoms, 6 bands, 454 irreducible k-points): 8 s on 4 vCPUs (AMD EPYC).", "Together these used 2.6 vCPU-hours."]}}